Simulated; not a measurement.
{"formula": "KHgSb", "space_group": "P6_3/mmc", "property": "plasma frequency and Fermi velocity", "method": {"name": "r²SCAN+rVV10", "program": "The DFT code and BoltzTraP2 26.3.1", "known_error": "In our tests on 28 metals, its plasma frequencies missed the measured ones by 13% in the median and were mostly too high, most of all in the magnets Fe and FeSn, at 1.7 and 2.6 times the measured."}, "notes": ["The remaining notes are on the crystal's structure and ground state.", "The ground state's two gaps alone don't show whether spin–orbit coupling has inverted the bands."], "caution": "Some of these results are doubtful; see the notes after them.", "structure": {"cell": {"a": 4.823, "c": 9.941}, "sites": [["K", "2a", 0, 0, 0], ["Hg", "2c", "1/3", "2/3", 0.25], ["Sb", "2d", "1/3", "2/3", 0.75]], "relaxed_in": "r²SCAN+rVV10", "starting_structure": "a calculated one from the Materials Project"}, "values": {"plasma_frequency_eV": null, "rms_fermi_velocity_1e5_m_per_s": null, "resistivity_times_mean_free_path_1e-16_ohm_m2": null}, "measured": ["The measured band gap is about 0.2 eV, an indirect gap, at 10 K, by angle-resolved photoemission, on a single crystal, taken here to be of the form with space group P6_3/mmc (Liang et al., Physical Review B, 2017).", "Another published value of the band gap is 0.46 eV, with potassium dosed on the surface, at 30 K, by angle-resolved photoemission, on a single crystal, taken here to be of the form with space group P6_3/mmc (Ma et al., Science Advances, 2017).", "A measured gap includes the effects of vibrations and of spin–orbit coupling, which usually narrow it, and an optical one is lower again by the exciton's binding. Where the gap is indirect, a value that isn't said to be direct or indirect may be the lowest direct gap."], "ground_state": {"method": "r²SCAN+rVV10", "program": "dft", "energy_above_hull_meV_per_atom": 0, "magnetic_order": "none"}, "notes_on_the_results": {"notes": ["A gap has been measured in this crystal, though the bands that are used here have none. So it may really be no metal, and the results hold only for the calculated state.", "The sums over the Fermi surface are at 300 K, without spin–orbit coupling. The plasma frequency is Drude's, unscreened. All electrons are taken to have one mean free path λ, which isn't calculated. Correlations that make electrons heavier are left out. The figures below failed a check, so they are only a guide, and aren't given as values.", "The plasma frequency is 0.93 eV in the ab plane and 0.17 along c, with a root mean square of 0.77. The root-mean-square velocity is 4.55 × 10⁵ m/s. On their own k-mesh, these sums have 0.036 states per eV and atom at the Fermi level.", "The resistivity times λ is 314 × 10⁻¹⁶ Ω m² in the ab plane and 4300 along c, with a harmonic mean of 454. A product of over 999 isn't given as a value, since it is only rough, and the k-mesh's noise can make it far too low.", "These figures aren't quite converged: between the two densest k-meshes that were used, the lowest, the middle and the highest plasma frequency differ by 0.01, 0.03 and 0.03 eV, and their root mean square by 3%.", "A plasma frequency under 0.2 eV may be mostly the k-mesh's noise.", "These figures fail our check of the slopes at some points, where the interpolated ones are about 9% too shallow.", "The remaining notes are on the crystal's structure and ground state.", "The ground state's bands, in r²SCAN+rVV10, touch or overlap only slightly, and that functional can close a real gap."]}, "run_times": {"this_property": ["r²SCAN+rVV10 single point with band energies, 2 runs (6 atoms, 256 k-points): 13 s (bands at 42 k-points) and 18 s (bands at 96 k-points) on 4 vCPUs (AMD EPYC).", "r²SCAN+rVV10 single point with band energies, 14 runs (6 atoms, 256 k-points): from 8 s (bands at 320 k-points) to 54 s (bands at 3,553 k-points) on 16 vCPUs (AMD EPYC), summing to 5.1 min.", "BoltzTraP2, band interpolation and Boltzmann transport, 5 runs (6 atoms, 4 bands): from 4 s (42 irreducible k-points) to 15 s (1,400 irreducible k-points) on 4 vCPUs (AMD EPYC), summing to 35 s.", "BoltzTraP2, band interpolation and Boltzmann transport, 2 runs (6 atoms, 4 bands): 3.5 min (3,794 irreducible k-points) and 23 min (10,660 irreducible k-points) on 32 vCPUs (AMD EPYC).", "Together these used 15 vCPU-hours."]}}